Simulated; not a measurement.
{"formula": "Ag3AuS2", "space_group": "R32", "property": "Pockels effect", "method": {"name": "r²SCAN perturbation theory for χ⁽²⁾, the Raman tensors, the Born charges and the vibrations at Γ, in a clamped cell at 0 K and at low optical frequency", "program": "The DFT code, with our own scripts for combining those by Veithen, Gonze and Ghosez's formula", "known_error": "In our tests on three crystals whose gaps in r²SCAN are under 1.5 eV, CdSe's r was 0.9 times the measured one, GaAs's 1.4 times, and CuCl's had the wrong sign."}, "notes": ["r is in Voigt's notation, with x along a and z along c. Symmetry gives the entries that aren't listed, and all change sign in the inverted crystal.", "Each largest value is over all polarisations of the light and directions of the field. The field's sense, which isn't given, is the one that makes r positive, and its parts' signs follow that.", "A field E changes the refractive index n by −n³rE/2.", "The values leave out spin–orbit coupling.", "The remaining notes are on the crystal's structure and ground state.", "r²SCAN puts Cu's and Ag's filled d levels too high, so such a compound's gap is typically 0.6 to 1.1 eV too narrow, and can close."], "caution": "Some of these results are doubtful; see the notes after them.", "values": {"largest_r_pm_per_V": 10.0, "largest_n3r_pm_per_V": 193, "largest_n3r_over_the_permittivity_along_the_field_pm_per_V": 13.8, "of_the_largest_r": {"light_polarised": "at θ = 84° from z and φ = 30° from x", "field": "along b", "electrons_part_pm_per_V": 2.16, "ions_part_pm_per_V": 7.84, "clamped_permittivity_along_the_field": 14.0, "vibrations_that_give_most": [{"frequency_cm-1": 33, "part_pm_per_V": 6.91, "kinetic_energy": "88% on Ag"}]}, "r_pm_per_V": {"r11": -9.88, "r41": -1.09}, "electrons_parts_pm_per_V": {"r11": -2.19, "r41": 0.0}, "ions_parts_pm_per_V": {"r11": -7.69, "r41": -1.09}, "refractive_indices_for_light_polarised": {"across c": 2.679, "along c": 2.811}}, "structure": {"cell": {"a": 7.599, "c": 8.558}, "sites": [["Ag", "9d", 0.6073, 0, 0], ["Au", "3a", 0, 0, 0], ["S", "6c", 0, 0, 0.2684]], "relaxed_in": "r²SCAN", "starting_structure": "a calculated one from the Alexandria database"}, "ground_state": {"method": "r²SCAN", "program": "dft", "energy_above_hull_meV_per_atom": 21, "magnetic_order": "none"}, "notes_on_the_results": {"notes": ["The electrons' response keeps r²SCAN's own gap, which is about 1.4 eV on its k-mesh, though a mesh can miss the band edges. The cell is clamped, as above its acoustic resonances, so the part that a piezoelectric strain adds is left out.", "An error of 0.06 eV/Å² in the force constants could change the largest r by up to about 1.14 pm/V.", "The product n³r is largest for about the same light and field as r.", "The ratio of n³r to the clamped permittivity along the field is largest for about the same light and field as r.", "The k-points, the basis and the real-space grids leave an error of up to about 13% of the largest entry of χ⁽²⁾ or of the Raman tensors. That is the program's own bound, whose part from the k-points was 2 to 25 times the true error in our tests.", "The remaining notes are on the crystal's structure and ground state.", "Another structure of this formula, one from the Materials Project in space group I4_132, lies 15 meV per atom below the crystal."]}, "run_times": {"this_property": ["r²SCAN DFPT Raman tensors and χ⁽²⁾ with their ground state (6 atoms, 5×5×5 k-mesh, 8×8×8 k-mesh for the field's response in a reduced basis): 10 min on 16 vCPUs (Intel Xeon).", "r²SCAN DFPT Γ-point phonons, permittivity and Born charges with their ground state (6 atoms, 5×5×5 k-mesh, 6×6×6 k-mesh for the field's response in a reduced basis): 1.7 min on 16 vCPUs (AMD EPYC).", "r²SCAN DFPT Γ-point phonons with their ground state (6 atoms, 500 k-points): 5.5 min on 16 vCPUs (AMD EPYC).", "Together these used 4.6 vCPU-hours."]}}